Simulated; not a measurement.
{"formula": "CuTcBr6", "space_group": "C2/m", "property": "effective masses", "method": {"name": "r²SCAN+rVV10 without spin–orbit coupling or phonons, as the bare bands' conductivity masses, averaged over each edge's carriers at 300 K", "program": "The DFT code and BoltzTraP2 26.3.1"}, "notes": ["A carrier's mass is the harmonic mean over directions.", "The distance to the next band is the least at one k-point, among the states within 0.1 eV of the edge.", "The moments are held in their order, which a real crystal may have lost at 300 K. Another order, even of nearly the same energy, can halve or double a heavy mass.", "Values are capped at 50 mₑ. A heavier mass is only rough, and the interpolation's noise can make it far too light.", "The magnetic cell is 4 times as large as the crystal's primitive cell. That folds the bands, so the next band can be the same one, brought from another wavevector.", "The remaining notes are on the crystal's structure and ground state.", "r²SCAN binds monovalent Cu in halides too weakly against divalent Cu and the metal, by 0.3 to 0.5 eV for each Cu atom in our tests against measurement. So it makes the real CuCl, CuBr and CuI unstable, and halides with less Cu too stable.", "Without a U, the gap in r²SCAN+rVV10 of a compound with moments on an open d shell can be several times too narrow.", "r²SCAN+rVV10 can choose the wrong magnetic order, or give one to a crystal that really has none."], "caution": "Some of these results are doubtful; see the notes after them.", "structure": {"cell": {"a": 6.558, "b": 10.916, "c": 6.569, "beta": 113.85}, "sites": [["Cu", "2a", 0, 0, 0], ["Tc", "2d", 0, 0.5, 0.5], ["Br", "4i", 0.2759, 0, 0.7251], ["Br", "8j", 0.2392, 0.1581, 0.2419]], "relaxed_in": "r²SCAN+rVV10", "starting_structure": "a calculated one from the Alexandria database"}, "values": {"electron_mass_mₑ": 4.2, "electron_masses_by_direction_mₑ": {"along b": 2.0, "at 2° from [101]": 5.0, "at 2° from [10−1]": "over 50"}, "electron_mass_within_layers_mₑ": 9.8, "electron_density_of_states_mass_mₑ": 9.7, "effective_density_of_conduction_states_at_300_K_per_cm3": 7.6e+20, "distance_to_the_next_conduction_band_of_its_spin_eV": 0.0, "hole_mass_mₑ": 2.7, "hole_masses_by_direction_mₑ": {"at 13° from [10−1]": 1.3, "at 13° from [101]": 3.0, "along b": "over 50"}, "hole_mass_within_layers_mₑ": 1.9, "hole_density_of_states_mass_mₑ": 5.8, "effective_density_of_valence_states_at_300_K_per_cm3": 3.5e+20, "distance_to_the_next_valence_band_of_its_spin_eV": 0.0}, "ground_state": {"method": "r²SCAN+rVV10", "program": "dft", "energy_above_hull_meV_per_atom": 33, "magnetic_order": "antiferromagnetic"}, "notes_on_the_results": {"notes": ["Electrons: 2.00 mₑ along b, 5.02 at 2° from [101] and 170 at 2° from [10−1], with a harmonic mean of 4.25. Within the layers the mass runs from 5.02 mₑ at 2° from [101] to 170 at 2° from [10−1], with a harmonic mean of 9.75, or 9.13 with the heavier counted as 50. Their density-of-states mass, with all bands and valleys, is 9.70 mₑ. At the edge's own wavevector, the next band of its spin lies 0.01 eV higher. Among the states within 0.1 eV of the edge, that vertical distance falls to zero.", "Holes: 1.33 mₑ at 13° from [10−1], 3.00 at 13° from [101] and 65 along b, with a harmonic mean of 2.73. Within the layers the mass runs from 1.33 mₑ at 13° from [10−1] to 3.00 at 13° from [101], with a harmonic mean of 1.85. Their density-of-states mass, with all bands and valleys, is 5.78 mₑ. At the edge's own wavevector, the next band of its spin lies 0.03 eV lower. Among the states within 0.1 eV of the edge, that vertical distance falls to zero.", "The gap of these bands, 0.32 eV, is well under HSE06's, 1.42, but HSE06 can overstate the gaps of such compounds, so either may be the nearer."], "on_the_method": {"known_error": "We have no test on magnets or on bands as narrow as its electrons', whose masses depend strongly on the functional, and whose real carriers often hop as small polarons."}}, "run_times": {"this_property": ["r²SCAN+rVV10 single point with band energies, 9 runs (32 atoms, 128 k-points, spin-polarised): from 1.7 min (bands at 26 k-points) to 6.6 min (bands at 160 k-points) on 16 vCPUs, summing to 40 min.", "BoltzTraP2, band interpolation and Boltzmann transport (32 atoms, 14 bands, 442 irreducible k-points): 4 s on 4 vCPUs (AMD EPYC).", "Together these used 11 vCPU-hours."]}}